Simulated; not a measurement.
{"formula": "Ag2C2O5", "space_group": "P1", "property": "refractive index and optical absorption", "method": {"name": "r²SCAN by independent particles, moved to HSE06's gap, without excitons, local fields, phonons or spin–orbit coupling", "program": "dft", "known_error": "In our tests on 54 crystals with direct gaps over 1.2 eV, it missed the refractive index measured below the gap by 3% on average, while Abbe numbers were about a quarter too high, and absorption near the edge was often only half the measured."}, "notes": ["Local fields, which are strong in a molecule or a molecular ion, would lower the index most along its bonds, and can halve the birefringence, though they hardly changed a carbonate's.", "The onsets share the error of HSE06's gap. In our tests on 80 compounds of Cu or Ag, HSE06 missed the measured gap by 0.35 eV on average, and was usually too narrow.", "The remaining notes are on the crystal's structure and ground state.", "r²SCAN puts Cu's and Ag's filled d levels too high, so such a compound's gap is typically 0.8 to 1.5 eV too narrow, and can close."], "caution": "The crystal's structure or ground state is in some doubt; see the notes after the results.", "values": {"refractive_index_at_long_wavelengths": 1.79, "electronic_permittivity": 3.21, "refractive_index_at_589_nm": 1.82, "refractive_index_at_589_nm_by_polarisation": {"at 37° from a": 1.67, "at 37° from c": 1.86, "at 15° from b": 1.91}, "birefringence_at_long_wavelengths": 0.232, "birefringence_at_589_nm": 0.246, "abbe_number": 40, "onset_of_direct_absorption_at_1_per_μm_eV": 4.3, "onset_above_band_gap_eV": 0.7, "onset_of_direct_absorption_at_10_per_μm_eV": 5.84, "direct_absorption_at_589_nm_per_μm": 0, "efficiency_of_an_ideal_solar_cell_0.5_μm_thick_by_direct_absorption_percent": 0.2}, "structure": {"cell": {"a": 3.791, "b": 5.283, "c": 5.696, "alpha": 75.92, "beta": 96.84, "gamma": 88.52}, "sites": [["Ag", "1a", 0, 0, 0], ["Ag", "1a", 0.2675, 0.2363, 0.3981], ["C", "1a", 0.3865, 0.5091, 0.8612], ["C", "1a", 0.6874, 0.7071, 0.5007], ["O", "1a", 0.217, 0.5777, 1.0126], ["O", "1a", 0.4921, 0.7223, 0.6932], ["O", "1a", 0.453, 0.2805, 0.8475], ["O", "1a", 0.7106, 0.9319, 0.3659], ["O", "1a", 0.8074, 0.4953, 0.4831]], "relaxed_in": "r²SCAN", "starting_structure": "a calculated one from the Alexandria database"}, "ground_state": {"method": "r²SCAN", "program": "dft", "energy_above_hull_meV_per_atom": 80, "magnetic_order": "none"}, "notes_on_the_results": {"notes": ["Every transition is moved up by 1.36 eV, which makes the least direct gap 3.63 eV, as in HSE06. The band gap in HSE06 is 3.60 eV, and without phonons nothing is absorbed between the two.", "The transition across r²SCAN's least direct gap, at Γ, is weak: its Kane energy 2|p|²/m is 0.06 eV, as a mean over polarisations. The first transition at that point whose mean Kane energy is 1 eV or more lies 2.92 eV higher.", "Direct absorption that is under 1 per μm, but can still matter in a thick piece, begins at the least direct gap of 3.63 eV.", "Some polarisation reaches 1 per μm at 3.87 eV, and at 4.62 eV all of them do, a spread of 0.75 eV. The first polarisation lies at 46° from b and the last at 45° from c, 75° apart.", "Up to 11 eV, the mean ε₂, smoothed by 0.1 eV, has a peak of 3.5 at 9.1 eV.", "The remaining notes are on the crystal's structure and ground state.", "The crystal's relaxation moved far from the starting structure."]}, "run_times": {"this_property": ["HSE06 single point with band energies (9 atoms, 90 k-points, bands at 6 k-points): 12 s on 16 vCPUs (AMD EPYC).", "r²SCAN single point with independent-particle optics (9 atoms, 144 k-points, 64 bands, k·p interpolation between the k-points): 41 s on 4 vCPUs (AMD EPYC).", "r²SCAN single point with independent-particle optics (9 atoms, 144 k-points, 1 k-point for the optics, 14 empty bands): 22 s on 4 vCPUs (AMD EPYC).", "Together these used 7.4 vCPU-minutes."]}}